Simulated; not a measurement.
{"formula": "AlSb", "space_group": "F-43m", "property": "relaxed structure and ground state", "method": {"name": "PBEsol", "program": "VASP 6.6.1", "in_general": "The crystal is relaxed with density functional theory in VASP, a plane-wave PAW code, using PBEsol, a GGA functional, with spin. DFT starts from a learned potential's guess (PET-MAD or PET-OMat) where that lies near the starting structure, and from the starting structure too where the guess goes far. A few collinear magnetic orders are tried wherever a moment survives, and the relaxation keeps the starting symmetry unless such an order lowers it. All this is at 0 K, for perfectly ordered crystals, without zero-point energy, spin–orbit coupling, a Hubbard U or long-range dispersion forces. VASP gives the energies, forces and stresses, and our own optimiser moves the atoms and the cell, with the stress corrected for the finite cutoff."}, "structure": {"cell": {"a": 6.16}, "sites": [["Al", "4a", 0, 0, 0], ["Sb", "4c", 0.25, 0.25, 0.25]], "relaxed_in": "PBEsol", "starting_structure": "a measured one from the Crystallography Open Database", "before_relaxation": {"space_group": "F-43m", "cell": {"a": 6.126}, "sites": [["Al", "4a", 0, 0, 0], ["Sb", "4c", 0.25, 0.25, 0.25]]}}, "values": {"volume_Å3_per_atom": 29.22, "density_g_per_cm3": 4.23, "formation_energy_eV_per_atom": -0.116, "band_gap_eV": 1.14, "least_direct_gap_eV": 1.46, "magnetic_order": "none"}, "measured": ["Measured at an unlisted temperature: a = 6.135 Å (Wyckoff, Crystal Structures, volume 1, 1963; COD 9008832). The relaxed volume is 1.2% larger.", "The calculation began from the structure of COD 1010152 (Owen and Preston, Proceedings of the Physical Society of London, 1923, doi:10.1088/1478-7814/36/1/339)."], "notes_on_the_results": {"notes": ["Relaxed AlSb: space group F-43m, 2 atoms in the primitive cell, 29.22 Å³ per atom, 4.23 g/cm³", "Neighbours: Al has 4 Sb at 2.67 Å [tetrahedron]. Sb has 4 Al at 2.67 Å [tetrahedron].", "Formation energy: −0.116 eV per atom, from fcc Al (space group Fm-3m) and rhombohedral Sb (space group R-3m).", "Magnetism: no moments survive from a start with parallel spins.", "Band gap (PBEsol): 1.14 eV, indirect, from Γ to a point near k = (0.92, 0, 0). The least direct gap is 1.46 eV, at Γ. Here k is in the reciprocal axes of the conventional cell."]}, "run_times": {"this_calculation": ["VASP, PBEsol single point, 2 runs (2 atoms): 8 s (7×7×7 k-mesh) and 43 s (5×5×5 k-mesh, spin-polarised, light settings) on 16 vCPUs.", "The learned potential PET-OMat, finite-difference Hessian to precondition DFT's relaxation (2 atoms): 9 s on 4 vCPUs (AMD EPYC).", "VASP, PBEsol relaxation (2 atoms, 5×5×5 k-mesh, 3 steps): 15 s on 16 vCPUs (AMD EPYC).", "VASP, PBEsol single point with band energies (2 atoms, 6×6×6 k-mesh, bands at 69 k-points): 51 s on 16 vCPUs (AMD EPYC).", "Together these used 32 vCPU-minutes."]}}